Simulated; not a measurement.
{"formula": "NaY(CO3)F2", "space_group": "Pnma", "property": "band gap", "method": {"name": "HSE06, without phonons or spin–orbit coupling, but for the values that name the coupling", "program": "dft"}, "notes": ["HSE06's band edges were sought on its k-mesh, at points where the ground state's bands lie at or near their edges, and where its own levels pointed to a narrower gap. So a place that symmetry doesn't fix is usually taken from those bands, and is only rough.", "Coordinates of k are in the reciprocal axes of the conventional cell."], "values": {"band_gap_eV": 7.34, "gap_type": "indirect", "valence_top_at": "Γ", "conduction_bottom_at": "near k = (0.44, 0, 0.3)", "least_direct_gap_eV": 7.53, "least_direct_gap_at": "Γ", "band_gap_with_spin_orbit_eV": 7.34}, "structure": {"cell": {"a": 6.309, "b": 6.955, "c": 9.157}, "sites": [["Na", "4c", 0.1699, 0.25, 0.2178], ["Y", "4c", 0.0113, 0.25, 0.5773], ["C", "4c", 0.4579, 0.25, 0.5585], ["O", "4c", 0.1571, 0.25, 0.9567], ["O", "4c", 0.3346, 0.25, 0.447], ["O", "4c", 0.3672, 0.25, 0.6858], ["F", "8d", 0.0437, 0.5605, 0.6307]], "relaxed_in": "r²SCAN", "starting_structure": "a measured one from the Crystallography Open Database"}, "ground_state": {"method": "r²SCAN", "program": "dft", "energy_above_hull_meV_per_atom": 0, "band_gap_eV": 6.0, "magnetic_order": "none"}, "notes_on_the_results": {"notes": ["Spin–orbit coupling doesn't change the gap in r²SCAN on this structure, and so is taken not to change HSE06's."], "on_the_method": {"known_error": "In our tests on 19 crystals other than halides to which it gave over 6 eV, HSE06 missed the measured gap, mostly an edge of absorption, by 0.65 eV on average, and was usually too narrow."}}, "run_times": {"this_property": ["HSE06 single point with band energies (32 atoms, 18 k-points, bands at 8 k-points): 47 s on 16 vCPUs (AMD EPYC).", "r²SCAN+SOC single point with band energies (32 atoms, 24 k-points, with a search for the band edges over many further k-points): 24 s on 16 vCPUs (AMD EPYC).", "Together these used 19 vCPU-minutes.", "Of these, the runs added for a study of the band edges with spin–orbit coupling (methods run: r²SCAN+SOC) used 6.4 vCPU-minutes.", "A calculation may also rest on runs that weren't added for it."]}}